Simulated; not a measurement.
{"series": "A molecule breaks one of a surface atom's bonds (the etchant: H₂O; the proton's relay: H₂O; the surface: amorphous Si₂N₂O with 1.7 NH₂, 3.4 OH and 3.4 NH per nm²; the site: 1; the atom's end groups: (OH)₂; the atom's bonds to the solid: 2; the earlier steps: 1 × H₂O; the kind of bond: one to the solid)", "what_changes": "the bond", "about": "These values are gathered from the members' own records, and the series may have further members that aren't given here. A pair of members is compared in the methods that have both. The methods disagree on it if two put it in opposite orders, each by more than any stated margin, and it's otherwise too close to tell if one is within that margin. Signs are counted likewise. A percentage is null where the mean size is within the margin. Agreement between methods doesn't show that they're right.", "quantities": [{"quantity": "the barrier from the lowest earlier minimum on the surface to the saddle, in eV"}, {"quantity": "the largest rise on the whole way from the reactants to the products, any desorption included, in eV"}, {"quantity": "the saddle's energy from the gas, in eV"}, {"quantity": "the adsorption energy, in eV", "methods_and_checks": ["Plane-wave PAW DFT on slabs in VASP 6.6.1, with no zero-point terms. A learned potential proposed the structures, r²SCAN+rVV10 converged them, and any other method is a single point on those. Where 17 saddles from the same search were set against experiments, mostly for small molecules on silicon and metals, r²SCAN+rVV10's energy from the gas was off by 0.38 eV on average (70% of their mean size), and too low in 16. Against seven measured activation energies of eliminations from silanes, halodisilanes and germanes in the gas, r²SCAN+rVV10 with zero-point terms was off by 0.18 eV on average (8%), and missed our mark on the changes between like reactions (0.28 eV off, or about 100% of their mean size). On those molecules ωB97M-V (7%) and CCSD(T) (5%) met our marks. The highest step of one atom's removal didn't predict the measured activation energies of eight whole etches of Si and SiO₂, and missed our mark. Three of those, all by halogens or their atoms, had a stage for which no path to a stable product was found, and the other five were off by 0.8 eV on average (about 80%). These checks, and any counts of repeated searches, are from calculations in our DFT code, another code. The quickest 26 of 28 steps that were searched afresh in both codes had the same sort of outcome, though in one a search found only a part of the path. Their r²SCAN+rVV10 barriers and other energies differed by a mean 0.018 eV (under 2%), and by at most 0.05 eV but for two reaction energies (0.13 and 0.28 eV), whose searches probably found different products. The other 2 weren't compared. RPBE has no dispersion term, so can put a state that dispersion binds, as it does a large adsorbed molecule, far too high. The methods' agreement is therefore also counted without it."], "agreement": {"margin": 0.03, "all methods but RPBE": {"on_each_pair's_order": {"agree": 0, "disagree": 0, "too_close_to_tell": 1}}, "all methods": {"on_each_pair's_order": {"agree": 0, "disagree": 0, "too_close_to_tell": 1}}, "HSE06-D3(BJ) against r²SCAN+rVV10": {"on_each_pair's_order": {"agree": 0, "disagree": 0, "too_close_to_tell": 1}, "mean_difference": 0.07, "mean_absolute_difference_as_percent_of_the_mean_size": 4.4}, "rev-vdW-DF2 against r²SCAN+rVV10": {"on_each_pair's_order": {"agree": 0, "disagree": 0, "too_close_to_tell": 1}, "mean_difference": 0.09, "mean_absolute_difference_as_percent_of_the_mean_size": 5.7}, "RPBE against r²SCAN+rVV10": {"on_each_pair's_order": {"agree": 0, "disagree": 0, "too_close_to_tell": 1}, "mean_difference": 0.88, "mean_absolute_difference_as_percent_of_the_mean_size": 55.3}}}, {"quantity": "the reaction energy, in eV", "methods_and_checks": ["Plane-wave PAW DFT on slabs in VASP 6.6.1, with no zero-point terms. A learned potential proposed the structures, r²SCAN+rVV10 converged them, and any other method is a single point on those. Where 17 saddles from the same search were set against experiments, mostly for small molecules on silicon and metals, r²SCAN+rVV10's energy from the gas was off by 0.38 eV on average (70% of their mean size), and too low in 16. Against seven measured activation energies of eliminations from silanes, halodisilanes and germanes in the gas, r²SCAN+rVV10 with zero-point terms was off by 0.18 eV on average (8%), and missed our mark on the changes between like reactions (0.28 eV off, or about 100% of their mean size). On those molecules ωB97M-V (7%) and CCSD(T) (5%) met our marks. The highest step of one atom's removal didn't predict the measured activation energies of eight whole etches of Si and SiO₂, and missed our mark. Three of those, all by halogens or their atoms, had a stage for which no path to a stable product was found, and the other five were off by 0.8 eV on average (about 80%). These checks, and any counts of repeated searches, are from calculations in our DFT code, another code. The quickest 26 of 28 steps that were searched afresh in both codes had the same sort of outcome, though in one a search found only a part of the path. Their r²SCAN+rVV10 barriers and other energies differed by a mean 0.018 eV (under 2%), and by at most 0.05 eV but for two reaction energies (0.13 and 0.28 eV), whose searches probably found different products. The other 2 weren't compared. RPBE has no dispersion term, so can put a state that dispersion binds, as it does a large adsorbed molecule, far too high. The methods' agreement is therefore also counted without it."], "agreement": {"margin": 0.03, "all methods but RPBE": {"on_each_pair's_order": {"agree": 1, "disagree": 0}}, "all methods": {"on_each_pair's_order": {"agree": 1, "disagree": 0}}, "HSE06-D3(BJ) against r²SCAN+rVV10": {"on_each_pair's_order": {"agree": 1, "disagree": 0}, "mean_difference": 0.09, "mean_absolute_difference_as_percent_of_the_mean_size": 20.2}, "rev-vdW-DF2 against r²SCAN+rVV10": {"on_each_pair's_order": {"agree": 1, "disagree": 0}, "mean_difference": 0.025, "mean_absolute_difference_as_percent_of_the_mean_size": 7.9}, "RPBE against r²SCAN+rVV10": {"on_each_pair's_order": {"agree": 1, "disagree": 0}, "mean_difference": 0.26, "mean_absolute_difference_as_percent_of_the_mean_size": 67.4}}}]}